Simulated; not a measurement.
{"formula": "Sr3Mg6In5", "space_group": "Immm", "property": "orbital make-up of the electronic states", "method": {"name": "r²SCAN, with Löwdin's projections of the states", "program": "our DFT code", "known_error": "In our tests on 61 crystals, our DFT code and VASP agreed within 0.05 eV on a centre and 1 point on a share nine times in ten, but another choice of orbitals often changes a share by 10 to 60% of itself, and typically moves a centre by 0.1 eV, or by 0.3 for an early metal's d and 0.7 for a metal's p."}, "notes": ["Our DFT code projects the states on free atoms' orbitals, made orthogonal by Löwdin's method, and our own script averages over energy, so counts and shares are approximate.", "A shell's centre is the mean energy of the middle 80% of its filled states, over all its element's atoms, and its marks are the means around their 10% and 90% points. Its count includes its share of the bonds, so a formally empty shell has one too.", "Energies are from the Fermi level, and states are counted down to −17 eV. A shell may have gaps between its marks, so its centre is a mean and needn't be a level. Weight in a distant band can pull a mark far out, and the centre too.", "Densities of states are of both spins, and are converged to about 5%, except beside narrow peaks and in dips. Those at the Fermi level are averaged over about 0.1 eV, so beside a steep edge they take in its tail.", "The rest of the states lies in shells that aren't named, such as most elements' outer s, or in no orbital, as between the atoms. Most metals' empty p shells aren't projected on, so their neighbours' counts and shares take in part of that weight.", "The empty d shell of Sr is projected on for the shares, and not for the counts.", "The d shell of Sr is wide enough to take in part of the neighbours' states, so its weight at the Fermi level can be too high.", "These states are calculated without spin–orbit coupling, which would split In 5p."], "structure": {"cell": {"a": 4.962, "b": 10.586, "c": 14.588}, "sites": [["Sr", "2a", 0, 0, 0], ["Sr", "4i", 0, 0, 0.2878], ["Mg", "4h", 0, 0.18, 0.5], ["Mg", "8l", 0, 0.2834, 0.1445], ["In", "2d", 0.5, 0, 0.5], ["In", "8l", 0, 0.362, 0.3463]], "relaxed_in": "r²SCAN", "starting_structure": "a calculated one from the Alexandria database"}, "values": {"filled_shells": {"In 5s": {"electrons_per_atom": 1.5, "centre_eV": -5.6, "lower_mark_eV": -7.1, "upper_mark_eV": -2.1}, "In 5p": {"electrons_per_atom": 3.4, "centre_eV": -1.8, "lower_mark_eV": -4.2, "upper_mark_eV": -0.4}}, "states_at_the_fermi_level_per_eV_per_atom": 0.5, "mean_states_per_eV_per_atom_in_ranges_from_the_fermi_level": {"−1.5 to 0 eV": 0.51, "−0.3 to 0 eV": 0.45, "0 to 0.3 eV": 0.36, "0 to 1.5 eV": 0.38}, "shares_at_the_fermi_level_percent": {"In 5p": 55, "Sr 4d": 25, "In 5s": 3, "the rest": 16}, "states_at_the_fermi_level_per_eV_per_atom_of_its_element": {"Sr 4d": 0.6, "In 5s": 0.047, "In 5p": 0.78}}, "ground_state": {"method": "r²SCAN", "program": "our DFT code", "energy_above_hull_meV_per_atom": 4, "magnetic_order": "none"}, "notes_on_the_results": {"notes": ["Within 1.5 eV of the Fermi level the density of states, per eV and atom and averaged over about 0.1 eV, is highest (0.61) at −0.95 eV. Within 1.5 eV of the Fermi level it is lowest (0.27) at +0.30 eV."]}, "run_times": {"this_property": ["Our DFT code, r²SCAN single point with density of states, 2 runs (14 atoms, 8×8×8 k-mesh, 15×15×15 k-mesh for the density of states): 1.9 to 2.1 min each on 16 vCPUs (AMD EPYC).", "Of these, the runs added for the analysis of the shells (methods run: r²SCAN) used 34 vCPU-minutes.", "Of these, the runs added for the analysis of the Fermi level (methods run: r²SCAN) used 30 vCPU-minutes.", "A calculation may also rest on runs that weren't added for it."]}}